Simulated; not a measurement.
{"property": "XPS core-level shifts at a defect", "host": "diamond", "formula": "C", "space_group": "Fd-3m", "defect": "As on a site of C next to an interstitial C", "symbol": "As_C–C_i(-1)", "charge": -1, "series": ["Core-level shifts of As in diamond", "Core-level shifts of the host's atoms around a guest on a site of C next to an interstitial C in diamond"], "method": "Every value is calculated by DFT, and not measured, in the plane-wave PAW program VASP 6.6.1. The cell has 216 sites, on a lattice from r²SCAN in our DFT code, with one mean-value k-point, a cutoff of 410 eV and the PAW files As_GW and C. The start is the lowest state of this charge in an earlier search of many sites, shapes and spins, in r²SCAN and HSE06, and in further HSE06 relaxations that bettered it. Its relaxation is in the meta-GGA r²SCAN, as a closed shell. That state's bonds, charges and core levels are used to choose at most three atoms, within 5.5 Å of the defect. On that structure, r²SCAN, the screened hybrid HSE06 and the GGA PBEsol give each one's binding energy as the difference of two total energies (ΔSCF), without and with a whole core hole. Its electron leaves the cell, the valence electrons relax, and the atoms and the other core electrons are held. The hole has no spin, and there is no spin–orbit coupling. Such an energy holds a constant of the PAW file, so only its shift is given, from a reference in the same supercell. Our own code aligns each cell with the perfect one by its far atoms' core levels, and takes out the potential of a charged defect's images, as Kumagai and Oba's point charges (Phys. Rev. B 89, 195205) in the crystal's calculated static permittivity. The warm-ups start from neutral atoms' density, which in a charged cell draws a harmless warning from VASP's mixer (BRMIX).", "definitions": "A positive shift is to a higher binding energy. It's that between two peaks of one sample, with one Fermi level, in the limit of few defects. A defect that moves the Fermi level also moves all the peaks together, which isn't counted. A charged defect's own potential is counted, with no screening by free carriers or by a nearby defect of the other sign. The initial-state part is from the Kohn–Sham core level in the ground state, and the screening part is the rest, which is negative where the electrons screen the hole better than at the reference. The final state is the one that an SCF with a closed shell reached, and there are no satellites, widths or intensities. Few atoms lie beside a dilute defect, so a shift doesn't show that its peak could be seen. A small v is a vacancy.", "lab_check": "This method missed its lab check, whose mark was a mean miss of 25%. On 36 shifts of a host's atom with one or two known bonds changed, r²SCAN's mean miss was 0.63 eV, or 56% of the measured shifts' mean size (59% in HSE06 and 52% in PBEsol). Of the 34 that were measured at 0.3 eV or more, it gave 33 the right sign and 1 almost no shift, but it gave the smaller shift of Si–H in silicon the wrong sign. All are lines of O, C, Si, Ge or As, so no metal's line was checked, and none was measured at a lone defect in a bulk crystal. They are of the same bond at a surface, at an interface or in a film, where its strain, screening and charge differ. Our shift was too large in 13 of the 14 where our defect was charged (mostly O–H), and too small in 15 of the 22 where it was neutral. On 6 shifts between two forms of a guest, mostly in heavily doped or implanted samples, r²SCAN's mean miss was 2.55 eV (89%), with every sign right. Most of that miss is from two shifts in SiO₂ between forms of opposite charge, which it made about 2.5 times too large.", "known_error": "In our tests in r²SCAN, a cell about twice as large moved 35 shifts at 16 charged defects by a mean 0.02 eV (1.5% of their mean size) and at most 0.08, and 12 shifts at 6 neutral ones by a mean 0.04 eV (6%) and at most 0.15, at a deep defect in silicon. A cutoff of 600 eV with harder PAW files for the light elements moved 20 shifts by a mean 0.01 eV (0.7%). Like atoms' core levels in the perfect cells differ by up to 0.04 eV, and mostly by under 0.01, so a shift of under 0.1 eV means little. Searching 61 defects again, with three times the random moves, found a lower state at 7 of their 183 stable charges (4%).", "notes": ["With one k-point, atoms that should be alike beside a deep defect in silicon can differ in their places and shifts, and the most shifted of them is the one given. This host has shown the same error.", "This PAW file for As freezes the shallow 3d shell that holds the hole, which can put its shifts off, above all beside O or F. "], "lines": [{"line": "As 3d", "atom": "As3", "which": "the defect's own As", "neighbours_in_r²SCAN": "8 C at 1.89 to 2.45 Å", "against": "the line of As_C(+1) in the same crystal", "shift_eV": {"r²SCAN": -3.7, "HSE06": -3.72, "PBEsol": -3.68}, "agreement_between_methods": "The three methods agree on the sign. They span 0.04 eV, or 1% of their mean size.", "parts_in_r²SCAN_eV": {"initial_state": -3.27, "screening": -0.43}, "alignment_and_images_included_in_r²SCAN_eV": -1.21, "reference_sites_in_r²SCAN": [{"neighbours": "4 C at 1.77 Å"}]}, {"line": "C 1s", "atom": "C1", "which": "part of the defect itself, on no site of C's own or sharing one", "neighbours_in_r²SCAN": "3 C at 1.29 to 1.37 Å", "against": "the line of C in the perfect crystal", "shift_eV": {"r²SCAN": -3.61, "HSE06": -3.71, "PBEsol": -3.54}, "agreement_between_methods": "The three methods agree on the sign. They span 0.17 eV, or 5% of their mean size.", "parts_in_r²SCAN_eV": {"initial_state": -3.5, "screening": -0.11}, "alignment_and_images_included_in_r²SCAN_eV": -0.48, "reference_sites_in_r²SCAN": [{"neighbours": "4 C at 1.54 Å"}]}], "structure_in_r²SCAN": {"shape": "One As lies 0.40 Å from a 4-fold site of C, with 8 C at 1.89 to 2.45 Å. One C lies 0.88 Å from a 4-fold site of C, with 3 C at 1.29 to 1.37 Å. One C lies 0.88 Å from a 4-fold site of C, with 3 C at 1.29 to 1.37 Å. A 4-fold site of C is empty, 1.14 Å from the As, 1.47 Å from the C and 1.47 Å from the C. Of the host's other atoms, these have drawn apart: C–C from 1.54 to 2.38 Å and C–C from 1.54 to 2.38 Å.", "largest_force_eV_per_Å": 0.02, "triplet_above_the_closed_shell_at_this_structure_and_k_point_eV": 3.01, "nearest_and_most_shifted_atoms": {"columns": "atom, x, y and z (Å from the defect's middle), and initial-state shift (eV; As 3d and C 1s) from its own site in the perfect crystal, or for one of the defect's own atoms from its reference", "rows": ["C1 0.098 -0.762 0.813 -3.50", "C2 -0.813 -0.762 -0.098 -3.50", "As3 0.689 1.086 -0.688 -3.27", "C4 1.295 -0.208 0.619 -2.95", "C5 -0.619 -0.208 -1.295 -2.95", "C6 -0.200 -1.534 1.908 -1.65", "C7 -1.908 -1.534 0.201 -1.66", "C8 -0.875 1.439 0.875 -2.28", "C9 1.900 2.318 0.075 -1.88", "C10 -0.075 2.318 -1.900 -1.88", "C11 1.930 0.346 -1.930 -2.01", "C12 -1.031 -2.450 1.031 -1.01", "C13 1.954 -1.326 -0.114 -0.93", "C14 0.113 -1.326 -1.954 -0.94", "C15 -2.715 -0.481 0.945 -0.76", "C16 -0.945 -0.481 2.715 -0.76"]}, "references": {"As_C(+1)": "One As lies on a 4-fold site of C, with 4 C at 1.77 Å."}, "primitive_cell_Å": ["0.0000 1.7799 -1.7799", "-1.7799 -1.7799 0.0000", "0.0000 1.7799 1.7799"], "supercell_matrix": [[-3, 0, 3], [-3, 0, -3], [-3, -6, -3]], "nearest_image_Å": 10.7}, "run_times": ["r²SCAN relaxation in VASP, with core levels and a triplet's single point, 2 runs (216 to 217 atoms): 177 to 603 s each on 16 vCPUs (AMD EPYC).", "r²SCAN relaxation of the perfect cell in VASP, with core levels and Bader charges (216 atoms): 156 s on 16 vCPUs (AMD EPYC).", "r²SCAN single point in VASP, and its Bader charges in critic2 (216 atoms): 141 s on 16 vCPUs (AMD EPYC).", "r²SCAN single points without a core hole and with each, in VASP, from a semilocal warm-up, 3 runs (216 to 217 atoms): 105 to 336 s each on 16 vCPUs (AMD EPYC).", "HSE06 single point without a core hole, in VASP, from a semilocal warm-up, 3 runs (216 to 217 atoms): 229 to 424 s each on 16 vCPUs (AMD EPYC, Intel Xeon).", "HSE06 single point with a core hole, in VASP, from a semilocal warm-up, 4 runs (216 to 217 atoms): 212 to 508 s each on 16 vCPUs (AMD EPYC, Intel Xeon).", "PBEsol single points without a core hole and with each, in VASP, from a semilocal warm-up, 3 runs (216 to 217 atoms): 116 to 156 s each on 16 vCPUs (AMD EPYC, Intel Xeon).", "PBEsol single point without a core hole, in VASP, from a semilocal warm-up (216 atoms): 80 s on 16 vCPUs (AMD EPYC)."]}